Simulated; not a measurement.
{"formula": "GaAlTe3", "space_group": "Cc", "property": "Seebeck coefficient against doping and temperature", "of": {"carriers": "holes"}, "method": {"name": "Boltzmann equation at a constant relaxation time, on r²SCAN's bands with spin–orbit coupling and without rVV10", "program": "The DFT code and BoltzTraP2 26.3.1", "known_error": "In our tests on 18 doped crystals with gaps under 1 eV in r²SCAN, it missed 76 measured coefficients by 24 μV/K in the median, and nine in ten by under 100."}, "notes": ["BoltzTraP2 interpolated the bands from 465 k-points that symmetry leaves distinct, and misses further points near the edges by about 2 meV.", "Each mass is that of one parabolic band with as many holes and the same conductivity or Seebeck coefficient. Those are of the holes alone, and count the undoped crystal's own among them.", "The values without an axis are for grains of all orientations side by side. In so low a symmetry the axes are the conductivity's principal ones, which are found anew at each doping and temperature.", "While one sign of carrier conducts, the coefficient depends on how the relaxation time changes with energy, and not on its length. The second set of values has scattering in proportion to the density of states, which in doped crystals missed measurements by more, nearly always falling short, and sometimes had the wrong sign.", "Doping only moves the Fermi level in the static crystal's bands, which is crude at 10²¹ per cm³. Phonon drag and polarons are left out, and whether the crystal can be so doped or so heated isn't calculated.", "The remaining notes are on the crystal's structure and ground state.", "Without spin–orbit coupling, a narrow gap in r²SCAN+rVV10 of a compound of Sb, Te, Hg or Tl can be too wide as well as too narrow.", "With spin–orbit coupling a gap in r²SCAN+rVV10 is usually too narrow, so it needn't be nearer the real one than the gap without."], "caution": "Some of these results are doubtful; see the notes after them.", "values": {"net_doping_per_cm3": [1e+18, 1e+19, 1e+20, 1e+21], "seebeck_coefficient_microvolt_per_K": {"300 K": [426, 238, 101, 42], "600 K": [554, 359, 187, 74], "900 K": [422, 432, 249, 102]}, "seebeck_coefficient_with_scattering_by_density_of_states_microvolt_per_K": {"300 K": [342, 157, 34, -3], "600 K": [454, 260, 91, 7], "900 K": [175, 325, 146, 26]}, "seebeck_coefficient_by_axis_microvolt_per_K": {"best conducting": {"300 K": [426, 238, 99, 42], "600 K": [550, 356, 182, 73], "900 K": [502, 429, 244, 98]}, "second": {"300 K": [423, 236, 103, 35], "600 K": [553, 359, 187, 71], "900 K": [409, 434, 251, 108]}, "third": {"300 K": [434, 248, 116, 53], "600 K": [580, 387, 216, 86], "900 K": [81, 456, 279, 115]}}, "conductivity_over_relaxation_time_1e18_per_ohm_m_s": {"300 K": [0.063, 0.6, 4.6, 26], "600 K": [0.045, 0.44, 3.9, 24], "900 K": [0.043, 0.34, 3.1, 21]}, "conductivity_over_relaxation_time_by_axis_1e18_per_ohm_m_s": {"best conducting": {"300 K": [0.14, 1.3, 10, 51], "600 K": [0.097, 0.95, 8.2, 48], "900 K": [0.084, 0.71, 6.5, 43]}, "second": {"300 K": [0.038, 0.36, 2.8, 15], "600 K": [0.027, 0.27, 2.3, 14], "900 K": [0.026, 0.2, 1.9, 13]}, "third": {"300 K": [0.014, 0.14, 1.2, 10], "600 K": [0.012, 0.12, 1.1, 9.2], "900 K": [0.019, 0.1, 1.0, 8.3]}}, "undoped_seebeck_coefficient_microvolt_per_K": {"600 K": -291, "900 K": -245}, "undoped_seebeck_coefficient_with_scattering_by_density_of_states_microvolt_per_K": {"600 K": -505, "900 K": -391}, "undoped_seebeck_coefficient_by_axis_microvolt_per_K": {"best conducting": {"600 K": -159, "900 K": -198}, "second": {"600 K": -512, "900 K": -320}, "third": {"600 K": -333, "900 K": -263}}, "undoped_conductivity_over_relaxation_time_1e18_per_ohm_m_s": {"600 K": 0.0011, "900 K": 0.033}, "undoped_conductivity_over_relaxation_time_by_axis_1e18_per_ohm_m_s": {"best conducting": {"600 K": 0.0017, "900 K": 0.051}, "second": {"600 K": 0.00087, "900 K": 0.027}, "third": {"600 K": 0.00071, "900 K": 0.021}}, "undoped_carriers_of_each_sign_per_cm3": {"600 K": 7700000000000000.0, "900 K": 2.9e+17}, "fermi_level_below_the_valence_band_top_eV": {"300 K": [-0.06, 0.0, 0.1, 0.3], "600 K": [-0.2, -0.08, 0.06, 0.28], "900 K": [-0.36, -0.19, 0.0, 0.25]}, "conductivity_mass_in_electron_masses": {"300 K": [0.45, 0.47, 0.61, 1.1], "600 K": [0.62, 0.63, 0.73, 1.2], "900 K": [0.82, 0.83, 0.9, 1.3]}, "seebeck_mass_in_electron_masses": {"300 K": [0.59, 0.62, 0.78, 1.4], "600 K": [0.8, 0.81, 0.92, 1.3], "900 K": [0.98, 0.98, 1.0, 1.2]}, "highest_power_factor_over_relaxation_time_1e10_W_per_m_K2_s": {"300 K": 5.0, "600 K": 16, "900 K": 25}, "doping_at_that_power_factor_per_cm3": {"300 K": 6e+20, "600 K": 4e+20, "900 K": 4e+20}, "seebeck_coefficient_at_that_power_factor_microvolt_per_K": {"300 K": 52, "600 K": 115, "900 K": 148}, "with_a_coefficient_of_at_least_100_microvolt_per_K": {"highest_power_factor_over_relaxation_time_1e10_W_per_m_K2_s": {"300 K": 4.7}, "doping_at_that_power_factor_per_cm3": {"300 K": 9e+19}, "seebeck_coefficient_at_that_power_factor_microvolt_per_K": {"300 K": 106}}, "gap_of_these_bands_eV": 0.86}, "structure": {"cell": {"a": 7.243, "b": 12.686, "c": 7.218, "beta": 108.55}, "sites": [["Ga", "4a", 0, 0.2505, 0], ["Al", "4a", 0.0284, 0.0866, 0.5042], ["Te", "4a", 0.3623, 0.4225, 0.6183], ["Te", "4a", 0.3894, 0.2375, 0.1119], ["Te", "4a", 0.3994, 0.083, 0.6456]], "relaxed_in": "r²SCAN+rVV10", "starting_structure": "a calculated one, made by putting other elements into a structure from the Materials Project or the Crystallography Open Database and relaxing it with the learned potential PET-OMat"}, "ground_state": {"method": "r²SCAN+rVV10", "program": "dft", "energy_above_hull_meV_per_atom": 2, "magnetic_order": "none"}, "notes_on_the_results": {"notes": ["The undoped crystal's own electrons and holes change the coefficient by 10 μV/K or more up to 10¹⁸ per cm³ at 900 K, and the second set's often at heavier doping and lower temperature too. Those values hang on the gap, and on giving electrons and holes the same relaxation time. r²SCAN usually makes a gap too narrow. HSE06 gives these bands a gap of 1.23 eV.", "The bands have a gap of 0.86 eV, against a gap of 1.01 eV without spin–orbit coupling.", "Within 0.3 eV of their top, the valence bands have maxima at Γ (one valley), at Γ (one valley, 0.22 eV lower) and at the zone-boundary point k = (0, 1, 0) (one valley, in one spin–orbit branch, 0.28 eV lower). Here k is in the reciprocal axes of the conventional cell. Valleys with a barrier of under 15 meV between them count as one. Where the coupling parts the spins, a valley that is named for a point may lie beside it.", "The undoped values hang on the gap, and the coefficient above all on the assumption that electrons and holes have the same relaxation time. At 600 K they hold only for a perfect crystal, since a real one's defects can outnumber so few carriers. At 300 K the gap is too wide for the sums to give them.", "The highest power factor is sought among the dopings of 10¹⁷ to 10²¹ per cm³ that give the coefficient the carriers' own sign, and leave the Fermi level within 0.5 eV of the gap. At 300 K its coefficient is under 100 μV/K in size, so the carriers' own conduction of heat would leave a poor thermoelectric."]}, "run_times": {"this_property": ["r²SCAN single point, 2 runs (10 atoms): 13 s (36 k-points) and 28 s (5×5×5 k-mesh) on 4 vCPUs.", "r²SCAN single point with band energies (10 atoms, 36 k-points, bands at 79 k-points): 13 s on 16 vCPUs (AMD EPYC).", "r²SCAN single point with band energies, 3 runs (10 atoms, 36 k-points): from 18 s (bands at 10 k-points) to 29 s (bands at 45 k-points) on 4 vCPUs (AMD EPYC), summing to 69 s.", "r²SCAN+SOC single point with band energies, 4 runs (10 atoms, 36 k-points): from 34 s (bands at 39 k-points) to 3.3 min (bands at 248 k-points) on 16 vCPUs (Intel Xeon), summing to 7.5 min.", "BoltzTraP2, band interpolation and Boltzmann transport (10 atoms, 14 bands, 465 irreducible k-points): 21 s on 4 vCPUs (AMD EPYC).", "BoltzTraP2, band interpolation and search for valleys (10 atoms, 14 bands, 465 irreducible k-points): 14 s on 4 vCPUs (AMD EPYC).", "Together these used 2.2 vCPU-hours."]}}